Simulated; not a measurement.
{"formula": "Hf2ON2", "space_group": "P1", "property": "point defect", "of": {"defect": "Nb on Hf's site", "site": ["Hf", "1a", 0.0036, 0.509, 0.5024]}, "method": {"name": "r²SCAN supercell at one k-point, searched from several starting structures in PBEsol, relaxed in VASP, given its energies by single points in our DFT code, corrected for its size, and set against HSE06's band edges", "program": "VASP 6.6.1 for the supercells' structures, with our DFT code for their energies, our DFT code for the band edges and the permittivity, and pydefect 0.10.1 for the correction", "known_error": "Twenty donors' levels were 0.15 eV from measured ones on average, but the seven deeper than 0.1 eV were 0.4 off and the worst 1.4; formation energies were 0.5 eV off for Schottky and Frenkel pairs, nearly all in halides, and a like calculation of neutral oxygen vacancies was 0.8 eV off. All those tests but the oxygen vacancies' had VASP's energies for the supercells, and not our DFT code's. The cells weren't relaxed again in our DFT code, which would usually change the energies only slightly. A capture's relaxation and emission peak are more sensitive to that."}, "notes": ["Charges from +1 to −3 were calculated, in a supercell of 80 atoms whose images lie 10.0 Å apart. There, at one mean-value k-point, away from Γ, VASP relaxed 22 defect structures with PBEsol, and then, with r²SCAN, the best at each charge that the defect held. A relaxation stops, often at its first step in the second functional, once it is predicted to gain under 4 meV more in the first or 8 meV in the second, and that gain is counted. One that runs out of steps may have up to 50 meV left. The size correction (after Kumagai and Oba) uses a static permittivity of 23 to 25 by axis. Of three sites it is on the one that is lowest at a charge of +1, by 0.01 and 0.43 eV in PBEsol. Its other charges were started only there, and on another site its levels may differ. Of the 16 sites that Hf has, only three were calculated.", "Where Nb has a partly filled d or f shell, its levels are less sure, since r²SCAN misplaces such a shell.", "Each charge's spin was chosen at a k-point that splits degenerate levels, and in PBEsol unless another came close there, so a higher one may be the true one. Only the nearest neighbours are listed, so longer bonds may be left out. HSE06 often makes so wide a gap too narrow, by a few tenths of an eV or, in the widest, by over 2 eV, so levels may lie further from one edge or both than is given, and one just inside the true gap may be missed. The edges' error also passes into the formation energies of charged states, and of those with a shallow or localised carrier.", "The remaining notes are on the crystal's structure and ground state.", "The gap in r²SCAN is typically 20 to 30% too narrow, by our tests."], "caution": "Some of these results are doubtful; see the notes after them.", "structure": {"cell": {"a": 8.689, "b": 8.705, "c": 8.704, "alpha": 109.6, "beta": 109.45, "gamma": 109.24}, "sites": [["Hf", "1a", 0, 0, 0], ["Hf", "1a", 0.0036, 0.509, 0.5024], ["Hf", "1a", 0.0485, 0.2622, 0.7332], ["Hf", "1a", 0.2193, 0.4714, 0.1884], ["Hf", "1a", 0.2426, 0.21, 0.4716], ["Hf", "1a", 0.2614, 0.7278, 0.9696], ["Hf", "1a", 0.2842, 0.9717, 0.7633], ["Hf", "1a", 0.4716, 0.1842, 0.2251], ["Hf", "1a", 0.4976, 0.427, 0.9391], ["Hf", "1a", 0.5028, 0.9376, 0.4332], ["Hf", "1a", 0.5329, 0.755, 0.7152], ["Hf", "1a", 0.7135, 0.4679, 0.6879], ["Hf", "1a", 0.7543, 0.712, 0.4826], ["Hf", "1a", 0.7638, 0.2411, 0.983], ["Hf", "1a", 0.7929, 0.9817, 0.2628], ["Hf", "1a", 0.966, 0.6921, 0.2267], ["O", "1a", 0.2181, 0.737, 0.2147], ["O", "1a", 0.2675, 0.2728, 0.2509], ["O", "1a", 0.4764, 0.4942, 0.7071], ["O", "1a", 0.5198, 0.995, 0.7045], ["O", "1a", 0.7063, 0.6915, 0.2039], ["O", "1a", 0.7351, 0.9845, 0.0087], ["O", "1a", 0.7841, 0.9939, 0.5165], ["O", "1a", 0.9798, 0.4867, 0.7519], ["N", "1a", 0.0088, 0.2545, 0.4631], ["N", "1a", 0.023, 0.7732, 0.5079], ["N", "1a", 0.0232, 0.9498, 0.2317], ["N", "1a", 0.2067, 0.9504, 0.9643], ["N", "1a", 0.2442, 0.1803, 0.7019], ["N", "1a", 0.2885, 0.71, 0.7361], ["N", "1a", 0.2988, 0.4987, 0.9874], ["N", "1a", 0.4777, 0.6789, 0.4401], ["N", "1a", 0.4879, 0.1847, 0.4888], ["N", "1a", 0.5248, 0.9567, 0.2013], ["N", "1a", 0.5279, 0.2348, 0.0209], ["N", "1a", 0.7202, 0.4496, 0.4306], ["N", "1a", 0.7634, 0.4649, 0.9413], ["N", "1a", 0.7921, 0.7531, 0.7483], ["N", "1a", 0.9758, 0.2032, 0.9232], ["N", "1a", 0.9959, 0.4529, 0.2464]], "relaxed_in": "r²SCAN", "starting_structure": "a calculated one from the Materials Project"}, "values": {"host_band_gap_eV": 3.17, "stable_charges": [1, 0, -2], "further_charges_may_be_stable": true, "transition_levels": [{"charges": "+1/0", "above_valence_band_eV": 2.75, "below_conduction_band_eV": 0.41, "kind": "electron localised at the defect"}, {"charges": "0/-2", "above_valence_band_eV": null, "below_conduction_band_eV": null}], "formation_energy_with_fermi_level_at_valence_band_top_eV": {"+1": -1.48, "0": 1.28, "-1": 4.42, "-2": 7.43, "-3": 10.79}, "formation_energy_with_fermi_level_in_mid_gap_eV": 0.11, "growth_for_these_energies": {"favours_the_defect": "most", "chemical_potentials_from_elements_at_0_K_eV": {"Nb": -1.63, "Hf": -3.0}, "in_equilibrium_with": ["N₂ gas at 1000 K and 1 bar", "solid Hf₃O₃N₂ from our own calculations", "solid NbN from the Materials Project"]}, "unpaired_electrons": {"+1": 0, "0": 1, "-2": 1}, "capture_of_a_carrier": {"charge_before": 0, "captures": "hole", "zero_phonon_line_eV": 2.76, "relaxation_energy_eV": 0.48, "mean_phonon_energy_meV": 77, "huang_rhys_factor": 6.2, "classical_barrier_to_nonradiative_capture_eV": 2.71, "emission_peak_if_radiative_eV": 2.28, "emission_width_at_300_K_eV": 0.48}}, "ground_state": {"method": "r²SCAN", "program": "our DFT code", "energy_above_hull_meV_per_atom": 0, "magnetic_order": "none"}, "notes_on_the_results": {"notes": ["Aligned by the mean electrostatic potential, HSE06's valence-band top lies 0.46 eV below r²SCAN's, and its conduction-band bottom 0.25 eV above r²SCAN's, whose gap is 2.45 eV with the supercell's settings. These values leave out spin–orbit coupling, which hardly changes the ground state's gap. Unless it is said below, a deep level stays put while those edges move, so its depth changes by that edge's shift.", "The formation energies and levels are from single points in our DFT code with r²SCAN, at the same k-point, on the structures that VASP relaxed: the perfect cell's and the defect's at charges of +1, 0, −1, −2 and −3, and also as the trapped electron distorts it. The elements' energies are our DFT code's too, as the chemical potentials are. The structures, the spins, the orbitals that decide which states count and the relaxation that follows a capture are VASP's. So are r²SCAN's own gap and band edges above, and the energy by which the perfect crystal traps a carrier, which therefore compares only roughly with the energies here.", "At the level (+1/0) the electron is localised on a single Nb (one with 5 N and 1 O neighbours). Its energy is taken from the orbital that it fills, in the distorted cell with that orbital empty, since r²SCAN would spread it out, and moves with the conduction-band bottom from r²SCAN to HSE06. The level (0/−2) isn't settled, since if the localised electron comes out too deep, it comes out too near the conduction band. The crossing (+1/−2) doesn't depend on that, and lies 2.97 eV above the valence-band top.", "At a charge of +1, it has 5 N at 1.98 to 2.18 Å and 1 O at 2.40 Å, where Hf had 5 N at 2.09 to 2.23 Å and 1 O at 2.31 Å. At a charge of −2, with one unpaired electron and 70% of the atoms' spin on one Nb, it has 4 N at 2.04 to 2.36 Å and 1 O at 2.38 Å, where Hf had 5 N at 2.09 to 2.23 Å and 1 O at 2.31 Å (of which 1 N is now 2.65 Å away), and lies 0.4 Å off the site. At a charge of 0 the defect has the localised electron. 61% of its orbital is on one Nb. The Nb's 5 bonds to N, of 1.98 to 2.18 Å, lengthen by between 0.02 and 0.08 Å, and its bond to O, of 2.40 Å, hardly changes.", "At a charge of 0 the defect can capture a hole from the valence-band top, which frees 2.76 eV. The atoms then move, by 1.1 amu^½ Å in mass-weighted distance, and give 0.48 eV to phonons, so the emission peaks at 2.28 eV. Of that relaxation, 0.21 eV is the correction for the cell's size, mostly for the ions' polarisation beyond it. The motion and its forces are only those within the cell. By the forces that set off that motion, the phonons' mean energy is 77 meV, and so the Huang–Rhys factor is 6.2. That makes the band 0.45 eV wide at half its height in the cold, and 0.48 eV at 300 K. The two states' parabolas cross 2.7 eV up, which is the classical barrier to capture without light. Any error in HSE06's gap passes into these energies. Stiff modes rule the phonons' mean energy, so the Huang–Rhys factor is a lower bound. This isn't the light of a transition within Nb's own d or f shells, which wasn't calculated. The hole is taken from its band's edge, though by this method it first traps itself in this crystal, by perhaps 0.23 eV, which would lower the zero-phonon line by as much. In our tests in GaN, this method's emission peaks were 0.15 to 0.9 eV too low.", "These numbers aren't settled, and are only for information. Counted from the valence-band top, the runs put the level (0/−2) at 3.07 eV.", "N₂ and O₂ are taken as no richer than at 1000 K and 1 bar, and all else is at 0 K. With the Fermi level less than 1.48 eV above the valence-band top its energy is below zero, so it would form until it had pushed the Fermi level back.", "Another form of this crystal is 2 meV per atom lower, so this one may be unstable to a distortion that this supercell can't hold."]}, "run_times": {"this_property": ["Our DFT code, r²SCAN single point (40 atoms, 3×3×3 k-mesh): 23 s on 16 vCPUs (AMD EPYC).", "Our DFT code, HSE06 single point with band energies (40 atoms, 3×3×3 k-mesh, bands at 1 k-point): 13 min on 32 vCPUs (Intel Xeon).", "Our DFT code, r²SCAN single point with band energies (40 atoms, 48 k-points, bands at 4 k-points): 51 s on 16 vCPUs (AMD EPYC).", "Our DFT code, r²SCAN DFPT Γ-point phonons, permittivity and Born charges with their ground state (40 atoms, 3×3×3 k-mesh, further k-points of its own for the field's response): 11 min on 16 vCPUs (AMD EPYC).", "pydefect, finite-size charge corrections, 31 runs: 2 to 5 s each on 4 vCPUs, summing to 77 s.", "Our DFT code, r²SCAN single point, 7 runs (80 atoms, 1 k-point): from 33 s (charged cell) to 1.9 min (spin-polarised, charged cell) on 4 vCPUs (Intel Xeon), summing to 8.2 min.", "Our DFT code, r²SCAN single point with band energies (40 atoms, 48 k-points, bands at 12 k-points): 3.7 min on 4 vCPUs (Intel Xeon).", "Its runs, timed or not, include those on the perfect crystal, and any on an element, but not those behind its hull of competing phases."]}}